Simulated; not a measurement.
{"formula": "RbCaFe2I8", "space_group": "P1", "property": "Mössbauer parameters", "of": {"nucleus": "57Fe"}, "method": {"name": "r²SCAN+rVV10", "program": "dft", "known_error": ""}, "notes": ["The parameters are for atoms at rest. Velocities are for the γ ray of 14.41 keV. They are calculated without the U, on the structure and in the magnetic order that r²SCAN+U+rVV10 gave. The splitting has the sign of eQVzz, for the excited level's tabulated quadrupole moment Q of +160 mb (Stone, IAEA, INDC(NDS)-0833, 2021). A site's number counts its element's sites in the structure's order.", "The isomer shift is against α-iron, at room temperature, from the density at the nucleus by a straight line that is fitted to the measured shifts of 37 sites. A negative field opposes the moment. The field isn't given as a value for a crystal with a gap, or with O, S, F, Cl or Br, since in high-spin iron(III) salts the functional gives only about 55% of the measured one, and in high-spin iron(II) salts the orbital and dipolar parts, which are left out, can cancel most of it.", "Spin–orbit coupling is left out, which can move the gradients at and beside I. In our tests it moved some heavy elements' by next to nothing, and Bi's in Bi₂Se₃ by over half.", "The gradients are those of the magnetic state, whose order, uneven filling of the orbitals or slight distortion can give a site a gradient or an asymmetry that the structure's symmetry forbids.", "The remaining notes are on the crystal's structure and ground state.", "In our tests on five chlorides and bromides, the gap in r²SCAN with a U was up to 1.5 eV too narrow.", "With spin–orbit coupling a gap in r²SCAN+U+rVV10 is usually too narrow, so it needn't be nearer the real one than the gap without.", "r²SCAN+U+rVV10 can choose the wrong magnetic order, or give one to a crystal that really has none.", "With a U, an order of the d orbitals can distort a crystal far more than it really does."], "caution": "Some of these results are doubtful; see the notes after them.", "structure": {"cell": {"a": 7.32, "b": 7.355, "c": 10.516, "alpha": 90.29, "beta": 90.39, "gamma": 119.6}, "sites": [["Rb", "1a", 0, 0, 0], ["Ca", "1a", 0.9852, 0.9823, 0.5415], ["Fe", "1a", 0.3146, 0.6458, 0.279], ["Fe", "1a", 0.6565, 0.3197, 0.7866], ["I", "1a", 0.007, 0.3343, 0.706], ["I", "1a", 0.3134, 0.6429, 0.0393], ["I", "1a", 0.3194, 0.968, 0.7068], ["I", "1a", 0.3236, 0.3161, 0.3535], ["I", "1a", 0.6441, 0.3012, 0.0339], ["I", "1a", 0.6436, 0.9847, 0.3547], ["I", "1a", 0.6454, 0.6583, 0.711], ["I", "1a", 0.9749, 0.6391, 0.3515]], "relaxed_in": "r²SCAN+U+rVV10 (U = 2.5 eV on Fe)", "starting_structure": "a calculated one from the Alexandria database"}, "values": {"sites": {"Fe1": {"isomer_shift_mm_per_s": 0.4, "quadrupole_splitting_mm_per_s": 0.65, "Vzz_1e21_V_per_m2": 3.73, "asymmetry": 0.56, "Vzz_axis": "at 61° to its shortest bond (to I)", "contact_hyperfine_field_T": null, "spin_moment_in_atomic_sphere_μB": 3.65}, "Fe2": {"isomer_shift_mm_per_s": 0.62, "quadrupole_splitting_mm_per_s": 2.18, "Vzz_1e21_V_per_m2": 13.1, "asymmetry": 0.08, "Vzz_axis": "at 46° to its shortest bond (to I)", "contact_hyperfine_field_T": null, "spin_moment_in_atomic_sphere_μB": 3.55}}, "mean_isomer_shift_mm_per_s": 0.51}, "ground_state": {"method": "r²SCAN+U+rVV10", "program": "dft", "energy_above_hull_meV_per_atom": 79, "magnetic_order": "antiferromagnetic"}, "notes_on_the_results": {"notes": ["At Fe1 the calculation gives a contact hyperfine field of −11.0 T.", "At Fe2 the calculation gives a contact hyperfine field of −10.4 T.", "By Löwdin's projections, Fe1's d orbitals hold 6.28 electrons, and dxy + dx²−y² − (dxz + dyz)/2 − dz² is +0.17, with z along the axis of Vzz; Fe2's d orbitals hold 6.36 electrons, and dxy + dx²−y² − (dxz + dyz)/2 − dz² is +0.63, with z along the axis of Vzz. These counts move charge from anions to cations, so they compare only between sites with like neighbours, and to about 0.03 electron. A positive imbalance makes Vzz more positive, but uneven p orbitals, which aren't counted, often outweigh it.", "By the DFT code in r²SCAN+rVV10 the crystal is a metal, with moments of up to 3.65 μB, so these values are of another state than the DFT code's in r²SCAN+U+rVV10.", "The remaining notes are on the crystal's structure and ground state.", "The crystal's relaxation began in space group P-3 with 12 atoms in the primitive cell, and didn't keep that symmetry.", "The electrons with a U may settle in several states, and this is the lowest that a search found in this cell.", "The ground state's band edges weren't searched for again with spin–orbit coupling, so its gap with that may be too wide."]}, "run_times": {"this_property": ["r²SCAN+rVV10 single point, 3 runs (24 atoms, spin-polarised): from 5.4 min (12 k-points) to 93 min (90 k-points) on 16 vCPUs (Intel Xeon), summing to 2.2 h.", "r²SCAN+rVV10 single point with electric field gradients (24 atoms, 200 k-points, spin-polarised): 83 min on 32 vCPUs (Intel Xeon).", "r²SCAN+rVV10 single point with electric field gradients (24 atoms, 90 k-points, spin-polarised): 33 min on 16 vCPUs (Intel Xeon).", "Together these used 89 vCPU-hours."]}}